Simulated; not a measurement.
{"formula": "Sm2Bi2Ti3O12", "space_group": "I4/mmm", "property": "large polarons", "method": {"name": "r²SCAN, by Fröhlich's model and Feynman's solution of it, from the band masses, the Born charges and the vibrations at Γ", "program": "our DFT code", "known_error": "In our tests on six simple semiconductors and halides, the electrons' coupling lay within 20% of the value that follows from measurements in five (listed by Devreese, arXiv:cond-mat/0004497) and was half of it in CuCl (whose measured phonon we took from memory), and holes, edges of d or f bands and compounds of Pb, Bi or Po weren't tested; none of those tests used our PAW files with 4f in the core."}, "notes": ["The values leave out spin–orbit coupling.", "The remaining notes are on the crystal's structure and ground state.", "Sm is calculated as trivalent, with its 4f electrons held in the core, so their moment and levels are left out. Its PAW file is pslibrary's, regenerated with an added f projector that was set by agreement with VASP.", "Sm's empty 4f level may really lie below the conduction band, and narrow the gap.", "The gap in r²SCAN is usually too narrow, unless a real 4f level lies inside it.", "The ground state's values with spin–orbit coupling are our DFT code's without it, plus the changes that VASP finds in r²SCAN, since our DFT code can't add it with our PAW files that hold 4f electrons in the core."], "caution": "Some of these results are doubtful; see the notes after them.", "structure": {"cell": {"a": 3.793, "c": 32.663}, "sites": [["Sm", "4e", 0, 0, 0.4343], ["Bi", "4e", 0, 0, 0.289], ["Ti", "2a", 0, 0, 0], ["Ti", "4e", 0, 0, 0.1271], ["O", "4c", 0, 0.5, 0], ["O", "4d", 0, 0.5, 0.25], ["O", "4e", 0, 0, 0.0587], ["O", "4e", 0, 0, 0.1815], ["O", "8g", 0, 0.5, 0.1136]], "relaxed_in": "r²SCAN", "starting_structure": "a calculated one from the Materials Project"}, "values": {"electron_frohlich_coupling": null, "electron_polaron_binding_meV": null, "electron_polaron_mass_m_e": null, "hole_frohlich_coupling": null, "hole_polaron_binding_meV": null, "hole_polaron_mass_m_e": null, "mean_longitudinal_polar_phonon_meV": null}, "ground_state": {"method": "r²SCAN", "program": "our DFT code", "energy_above_hull_meV_per_atom": 35, "magnetic_order_without_4f_moments": "none"}, "notes_on_the_results": {"notes": ["A vibration at Γ is imaginary, at 91i cm⁻¹, so the crystal would distort. That vibration's kinetic energy is 76% O and 22% Sm. The model can't be solved with that vibration. ε∞, which doesn't depend on the vibrations, is 5.82."]}, "run_times": {"this_property": ["Our DFT code, r²SCAN DFPT Γ-point phonons, permittivity and Born charges with their ground state (19 atoms, 81 k-points, 400-point k-mesh for the field's response in a reduced basis): 4.2 min on one H100 GPU.", "Our DFT code, r²SCAN single point with band energies, 4 runs (19 atoms, 49 k-points): from 9 s (bands at 13 k-points) to 22 s (bands at 49 k-points) on 4 vCPUs (Intel Xeon), summing to 66 s.", "Our DFT code, r²SCAN single point with band energies (19 atoms, 49 k-points, bands at 20 k-points): 3 s on 16 vCPUs (AMD EPYC).", "Together these used 5.2 vCPU-minutes and 4.2 min of an H100."]}}